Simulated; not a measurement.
{"formula": "KMgIrCl6", "space_group": "P-31c", "property": "lattice thermal conductivity", "of": {"temperature_K": 600}, "method": {"name": "the phonons' Boltzmann equation with three-phonon, four-phonon and isotope scattering, and wave-like tunnelling between branches, on forces from r²SCAN+rVV10", "program": "The DFT code, phono3py 4.13 and FourPhonon 1.3, with our own scripts for the force constants", "known_error": "In our tests near 300 K, some in PBEsol, crystals that were too anharmonic for this method or had imaginary modes came out at 0.3 to 4 times the measured value."}, "notes": ["The crystal is taken as perfectly ordered, and any mixing of its elements on one kind of site, as in a solid solution, would usually lower the conductivity, and greatly if their masses differ widely.", "Wavevectors q are in the reciprocal axes of the conventional cell.", "The values leave out spin–orbit coupling.", "The remaining notes are on the crystal's structure and ground state.", "In our tests on compounds of Rh, Ir, Pd, Pt or Au with oxygen or a halogen, the gap in r²SCAN+rVV10 was typically 30 to 50% narrower than HSE06's, which may itself be too wide.", "With spin–orbit coupling a gap in r²SCAN+rVV10 is usually too narrow, so it needn't be nearer the real one than the gap without."], "caution": "Some of these results are doubtful; see the notes after them.", "values": {"conductivity_W_per_m_K": null}, "structure": {"cell": {"a": 6.256, "c": 13.751}, "sites": [["K", "2b", 0, 0, 0], ["Mg", "2c", "1/3", "2/3", 0.25], ["Ir", "2d", "2/3", "1/3", 0.25], ["Cl", "12i", 0.0166, 0.37, 0.651]], "relaxed_in": "r²SCAN+rVV10", "starting_structure": "a calculated one from the Alexandria database"}, "ground_state": {"method": "r²SCAN+rVV10", "program": "dft", "energy_above_hull_meV_per_atom": 26, "magnetic_order": "none"}, "notes_on_the_results": {"notes": ["The conductivity isn't settled, since at 600 K the calculated widths of its phonons are on average 8.1% of their frequencies, and we trust this perturbation theory only up to 8%. Without four-phonon scattering, whose calculated rates are unsure once they are so high, the mean width would be 5.4%. The fitted force constants give no imaginary phonon.", "The solution itself came to 0.69 W/(m K), as a mean over directions. That and the figures below may be far off, and count as no values. In our tests, crystals that were too anharmonic mostly came out at 0.4 to 0.9 times their measured conductivities, but CuI at 4 times. The force constants were fitted to the forces in 78 randomly displaced supercells, with Born charges found by perturbation theory with r²SCAN.", "By direction, the solution came to 0.86 W/(m K) in the plane of a and b, and 0.36 along c.", "The heat capacity is 1.57 MJ/(m³ K). In displacements as large as classical thermal motion's, the cubic forces are 27% of the harmonic ones. The strongest bonds set that figure, which says little of a loosely held atom. Over all the modes, most of which carry little heat, the phonons' widths are on average 8.1% of their frequencies, and would be 5.4% without four-phonon scattering. Four-phonon collisions make 20% of the scattering of those that carry the heat.", "Half of the heat is carried by phonons below 34 cm⁻¹, and nine tenths below 93, in a spectrum that reaches 337 and whose widest gap runs from 213 to 244. Half is carried by free paths of over 5.9 nm, in modes that hold 1.0% of the heat capacity. Half is carried by phonons that are faster than 1.9 km/s, and half by those that live longer than 2.7 ps. These medians follow whichever modes still carry the heat, so more scattering can raise them. Those figures are of the mean over directions. In the worst one, half of the heat is carried by modes that hold 0.81% of the heat capacity, and the carriers' velocities have a median component that way of 0.93 km/s, and their lifetimes a median of 2.4 ps. In the best, those are 0.54%, 1.6 km/s and 2.7 ps.", "By frequency, in steps of 20 cm⁻¹ from zero, the shares of the heat are 18, 41, 20, 8, 3, 2 and 2%, with 4% above 140. By branch, counted from the lowest at each wavevector, the first 6 carry 10, 17, 23, 10, 12 and 12%, and the other 48 together 17%.", "These are the 8 modes with the largest shares of the heat on this mesh of 405 wavevectors, each with its number of equivalent wavevectors, its frequency, speed and lifetime, and their joint share: branch 3 at q = (1/9, 0, 0), ×6, 27 cm⁻¹, 3.8 km/s, 14 ps, 11.5%; branch 2 at q = (1/9, 0, 1/5), ×12, 16 cm⁻¹, 2.3 km/s, 12 ps, 5.9%; branch 4 at q = (1/9, 0, 1/5), ×12, 29 cm⁻¹, 3.3 km/s, 5.3 ps, 5.4%; branch 2 at q = (1/9, 0, 0), ×6, 16 cm⁻¹, 2.3 km/s, 14 ps, 4.2%; branch 1 at q = (1/9, 0, 1/5), ×12, 13 cm⁻¹, 1.5 km/s, 11 ps, 2.2%; branch 6 at q = (1/9, 1/9, 0), ×6, 45 cm⁻¹, 3.5 km/s, 3.9 ps, 1.8%; branch 5 at q = (1/9, 1/9, 1/5), ×6, 42 cm⁻¹, 3.1 km/s, 4.6 ps, 1.6%; branch 3 at q = (0, 0, 1/5), ×2, 13 cm⁻¹, 2.5 km/s, 18 ps, 1.5%. The modes nearest Γ also stand for the longer waves that the mesh misses, so their shares, and those of the lowest frequencies, depend on the mesh. The four-phonon rates are sampled at random, so the lifetime and share of a mode that is scattered mostly that way can be far off.", "It would be 18% higher without four-phonon scattering, the same with one isotope of each element, and the same by relaxation times, which treat every collision as resisting the flow. Tunnelling between modes gives 34% of it, or 0.24 W/(m K), which is left out of the shares of the heat above. Our own correction for the longest sound waves, which phono3py's mesh samples poorly, gives 9% of the conductivity. In grains of 100 nm, whose walls scatter every phonon, it is 0.63 W/(m K), or 91% as much. That includes 0.24 W/(m K) of tunnelling, which was calculated again with the walls' scattering added to the modes' widths. Of the heat in those grains, tunnelling aside, half is carried below 37 cm⁻¹ and nine tenths below 103, and the lowest three branches carry 46%. With tunnelling, the conductivity within such a grain is 0.77 W/(m K) along a, 0.77 along b and 0.34 along c. Tunnelling isn't calculated again for the mean values without four-phonon scattering and with one isotope of each element, but is held at 0.24 W/(m K).", "By the fitted force constants, the lowest optical mode at Γ is 29 cm⁻¹, moving the atoms mostly perpendicular to c, with 49% of its kinetic energy on Cl and 45% on Ir; and the lowest mode of the waves that double the cell, at A, is 20 cm⁻¹, moving the atoms mostly perpendicular to c, with 47% of its kinetic energy on Cl and 43% on Ir. Under 40 cm⁻¹ the fit can be off by tens of cm⁻¹, and can hide a weak instability. A mode can be low because its atoms are heavy, so these shares needn't show which atom is held most loosely.", "At 600 K its phonons are strongly damped. Heat then also shifts their frequencies, which is left out, and can change the value by a third or more.", "A separate calculation of its harmonic spectrum, by frozen waves, found no imaginary mode at its own wavevectors."]}, "run_times": {"this_property": ["Drawing of randomly displaced supercells: 1 s on 4 vCPUs (Intel Xeon).", "r²SCAN+rVV10 single point, 68 runs: from 6 s (90 atoms, 2 k-points) to 37 s (90 atoms, 4 k-points) on 16 vCPUs, summing to 18 min.", "r²SCAN+rVV10 single point, 14 runs (54 atoms, 2 k-points): 24 to 34 s each on 4 vCPUs (Intel Xeon), summing to 6.6 min.", "r²SCAN DFPT permittivity and Born charges with their ground state (18 atoms, 48 k-points, further k-points of its own for the field's response): 28 s on 16 vCPUs (Intel Xeon).", "phono3py and FourPhonon, phonon Boltzmann transport with three-phonon scattering and randomly sampled four-phonon processes, after a fit of force constants to given forces (18 atoms, 405 three-phonon q-points): 4.3 min on 16 vCPUs (Intel Xeon).", "Together these used 6.5 vCPU-hours."]}}